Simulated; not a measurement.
{"stack_from_the_bottom_up": "Cu(111) | L12 Al3Zr(111)", "subject": "The electrical resistance and the adhesion of a clean, sharp join of two conductors, as at the floor of a via in a chip's wiring.", "series": ["Sharp joins with Cu(111) (what changes is the other conductor, and with it the match of the lattices)", "Sharp joins with L12 Al3Zr(111) (what changes is the other conductor, and with it the match of the lattices)"], "method": {"structure": "Plane-wave PAW r²SCAN in our DFT code, at 0 K, with a smooth cutoff centred on 450 eV and no spin–orbit coupling. The slab has 140 atoms and 88 Å², with vacuum beyond it and a dipole correction. Its crystals share one plane lattice, at which each bulk was relaxed along the normal. Each lead's outer planes keep that bulk's spacing, and the upper ones move as one block. The rest was relaxed with 12 k-points in the plane and 0.2 eV of Gaussian smearing, without spin.", "search": "The learned potentials PET-MAD-XS and PET-MAD proposed forms, in 405 relaxations and short anneals. Those varied each crystal's translation and twin, and the number of each lead's atoms at its face (by whole formula units), which come from or go to its bulk. 2 of 2 independent searches ended within 0.01 J/m² of PET-MAD's lowest. r²SCAN relaxed 8 forms, and the lowest that kept both leads' crystals whole is given. The faces, their terminations and orientation, and the repeat were chosen, and not searched. The interfaces were kept sharp, so mixing and reaction weren't tried.", "resistance": "Landauer transmission at zero bias between two semi-infinite perfect crystals, from plane-wave PAW DFT in our DFT code, in r²SCAN, PBEsol and LAK (the meta-GGA of Lebeda, Aschebrock and Kümmel), all on one structure. The junction's potential comes from a slab of 268 atoms, with about 15 Å or more of each crystal, k-points that span 38 Å or more, a Gaussian smearing of 0.1 eV and no search for lower electronic states. Each crystal's potential comes from a bulk run of its own. The plane waves fade out smoothly around 450 eV in r²SCAN, 360 eV in PBEsol and 570 eV in LAK. The conductance per area, G, is averaged over the electrons' energies at 300 K, with the atoms at rest, and is summed over 74 inequivalent k-points in r²SCAN, on a fixed mesh of 12×12. With G₁ and G₂ the perfect crystals' ballistic conductances, the specific resistance is 1/G − (1/G₁ + 1/G₂)/2, a formula that takes the arriving electrons' directions to be randomised. 1 fΩ m² is 10⁻¹⁵ Ω m².", "adhesion": "The work of adhesion parts two materials. A bare lead is left with a perfect, pure face, for which any atoms come from or go to its bulk. Each half keeps the stack's plane lattice, and was shaken and relaxed by r²SCAN, with no search for reconstructions. The energies are single points with 22 k-points and 0.15 eV of smearing, extrapolated to none, each with a search for lower electronic states, which tries other magnetic orders in r²SCAN only. PBEsol and RPBE use r²SCAN's structures, scaled evenly to their own mean volume of the two leads."}, "checks_and_errors": {"resistance": "This method missed its lab check. On sharp joins of 27 pairs of elemental metals, the main method differed from the resistances measured in cold, mostly sputtered multilayers by a factor of 1.8 on average, with 16 too high, and several off by over threefold. A magnet counted by a quarter of the sum of its two spins' resistances. Without the 4 pairs that mix most in those samples the mean factor was 1.6. Where two pairs' measurements differ by over 75%, it ordered them rightly 83% of the time. Through a layer of h-BN it was many orders of magnitude under the one measurement, whose transferred sheet may not have been in clean contact. We found no usable measurement for a conducting liner, a residue or a compound's join. As a second code, SIESTA with TBtrans repeated 88 of our smaller junctions in PBEsol, on the same structures and by the same formula. Of those, 53 had a liner or residue, and 81 were drawn at random. It gave no result on 2 more. It hadn't finished 2 more. Our DFT code's whole resistance differed from SIESTA's by a median 1.9%, and by at most 17%.", "adhesion": "Works of adhesion missed our lab check, on 12 similar pairs, nearly all with Cu. Clean cells at 0 K differed from the measurements, most of which were made hot, by 99% of their size on average (10 too high).", "our_tests_of_these_stacks": "In 12 stacks, longer leads with refined k-points moved the resistance by under 4%, but by 9% through graphene. In eight, denser k-points moved the work by under 1%. Relaxing 4 Å more of each lead moved the work by up to 3%, and the resistance by up to 4% in six joins and by 5, 9 and 21% through three crystalline films. In 12 joins drawn at random, a search of twice the effort from another seed found a form over 0.01 J/m² lower once, by 0.02 J/m². Another orientation can change both values far more. ", "limits": "A real join is often rough, mixed or contaminated. A small repeat has no widely spaced misfit dislocations, and fixes the crystals' orientation and strain."}, "layers_in_r²SCAN": {"lower Cu": {"crystal": "fcc", "surface_cells": 16, "principal_strains_in_the_plane_percent": [-0.5, -0.5], "strain_along_the_normal_percent": 0.4}, "upper Al3Zr": {"crystal": "L12", "surface_cells": 3, "principal_strains_in_the_plane_percent": [0.5, 0.5], "strain_along_the_normal_percent": -0.3, "least_angle_between_its_closest_rows_and_those_of_the_crystal_below_deg": 30}, "atoms_added_to_the_lower_and_the_upper_lead's_perfect_face": [0, 0]}, "resistance": {"by_method": {"r²SCAN": {"specific_resistance_fOhm_m2": 1.38, "conductance_per_fOhm_m2": 0.4047, "perfect_crystal's_ballistic_conductance_per_fOhm_m2": {"lower Cu": 1.11, "upper Al3Zr": 0.775}, "percent_of_channels_reflected": {"lower Cu": 63.6, "upper Al3Zr": 47.8}, "percent_that_must_reflect_for_want_of_a_channel_at_the_same_wavevector_of_this_cell": {"lower Cu": 30.0, "upper Al3Zr": 0.0}, "change_in_the_resistance_on_every_other_k_point_percent": 2.0}, "PBEsol": {"specific_resistance_fOhm_m2": 1.34, "conductance_per_fOhm_m2": 0.4128, "perfect_crystal's_ballistic_conductance_per_fOhm_m2": {"lower Cu": 1.11, "upper Al3Zr": 0.793}, "percent_of_channels_reflected": {"lower Cu": 62.8, "upper Al3Zr": 47.9}, "percent_that_must_reflect_for_want_of_a_channel_at_the_same_wavevector_of_this_cell": {"lower Cu": 29.0, "upper Al3Zr": 1.0}, "change_in_the_resistance_on_every_other_k_point_percent": 1.8}, "LAK": {"specific_resistance_fOhm_m2": 1.4, "conductance_per_fOhm_m2": 0.3991, "perfect_crystal's_ballistic_conductance_per_fOhm_m2": {"lower Cu": 1.11, "upper Al3Zr": 0.768}, "percent_of_channels_reflected": {"lower Cu": 64.1, "upper Al3Zr": 48.0}, "percent_that_must_reflect_for_want_of_a_channel_at_the_same_wavevector_of_this_cell": {"lower Cu": 31.0, "upper Al3Zr": 0.0}, "change_in_the_resistance_on_every_other_k_point_percent": 2.6}}, "range_across_methods_as_percent_of_their_mean": 4.6, "what_it_adds_to_a_via_of_10_by_10_nm_in_r²SCAN_ohm": 13.8, "specific_resistance_if_the_join_scattered_every_electron_at_random_from_r²SCAN's_leads_fOhm_m2": 1.1}, "adhesion": {"lower Cu | upper Al3Zr": {"work_of_adhesion_J_m2": {"r²SCAN": 2.46, "PBEsol": 2.65, "RPBE": 1.91}, "work_functions_of_the_parted_faces_in_r²SCAN_eV": {"lower half": 4.87, "upper half": 4.43}}}, "bonds_and_charges_in_r²SCAN": {"lower Cu | upper Al3Zr": {"spacing_of_the_two_first_layers_A": 2.26, "their_ranges_of_heights_A": [0.38, 0.23], "pairs_of_the_two_materials": {"Cu-Al": {"shortest_A": 2.39, "within_3.04_A": {"per_nm2": 24.0, "mean_A": 2.55}}, "Cu-Zr": {"shortest_A": 2.6, "within_3.32_A": {"per_nm2": 8.0, "mean_A": 2.78}}}, "atoms_at_the_interface": {"lower Cu": {"Cu": {"atoms": 16, "mean_bader_charge_e": -0.29}}, "upper Al3Zr": {"Zr": {"atoms": 3, "mean_bader_charge_e": 0.99}, "Al": {"atoms": 9, "mean_bader_charge_e": 0.2}}}}, "the leads' deeper relaxed planes": {"lower Cu": {"Cu": {"atoms": 32, "mean_bader_charge_e": 0.0}}, "upper Al3Zr": {"Zr": {"atoms": 6, "mean_bader_charge_e": 0.86}, "Al": {"atoms": 18, "mean_bader_charge_e": -0.3}}}, "net_bader_charge_e_per_nm2": {"lower Cu": -5.3, "upper Al3Zr": 5.3}}, "structure": {"about": "The relaxed slab. Its first 32 atoms and its next 24 are perfect crystal, which the lower and the upper lead continue.", "cell_A": [[10.0614, 0.0, 0.0], [-5.0307, 8.7135, 0.0], [0.0, 0.0, 33.0]], "atoms_A": [["Cu", 5.031, 2.904, 8.572], ["Cu", 3.773, 5.083, 8.572], ["Cu", 2.515, 7.261, 8.572], ["Cu", 6.288, 0.726, 8.572], ["Cu", 7.546, 2.904, 8.572], ["Cu", 6.288, 5.083, 8.572], ["Cu", 5.031, 7.261, 8.572], ["Cu", 8.804, 0.726, 8.572], ["Cu", 0.0, 2.904, 8.572], ["Cu", -1.258, 5.083, 8.572], ["Cu", -2.515, 7.261, 8.572], ["Cu", 1.258, 0.726, 8.572], ["Cu", 2.515, 2.904, 8.572], ["Cu", 1.258, 5.083, 8.572], ["Cu", 0.0, 7.261, 8.572], ["Cu", 3.773, 0.726, 8.572], ["Cu", 3.773, 3.631, 6.5], ["Cu", 2.515, 5.809, 6.5], ["Cu", 1.258, 7.987, 6.5], ["Cu", 5.031, 1.452, 6.5], ["Cu", 6.288, 3.631, 6.5], ["Cu", 5.031, 5.809, 6.5], ["Cu", 3.773, 7.987, 6.5], ["Cu", 7.546, 1.452, 6.5], ["Cu", -1.258, 3.631, 6.5], ["Cu", -2.515, 5.809, 6.5], ["Cu", -3.773, 7.987, 6.5], ["Cu", 0.0, 1.452, 6.5], ["Cu", 1.258, 3.631, 6.5], ["Cu", 0.0, 5.809, 6.5], ["Cu", -1.258, 7.987, 6.5], ["Cu", 2.515, 1.452, 6.5], ["Zr", -2.5, 4.373, 24.174], ["Zr", 2.531, 1.468, 24.174], ["Zr", 2.531, 7.277, 24.174], ["Al", 7.562, 1.468, 24.174], ["Al", -2.5, 7.277, 24.174], ["Al", 2.531, 4.373, 24.174], ["Al", 5.046, 2.921, 24.174], ["Al", 0.016, 0.016, 24.174], ["Al", 0.016, 5.825, 24.174], ["Al", 0.016, 2.921, 24.174], ["Al", 5.046, 0.016, 24.174], ["Al", 5.046, 5.825, 24.174], ["Zr", 4.208, 4.373, 26.527], ["Zr", -0.823, 1.468, 26.527], ["Zr", -0.823, 7.277, 26.527], ["Al", 4.208, 1.468, 26.527], ["Al", 4.208, 7.277, 26.527], ["Al", -0.823, 4.373, 26.527], ["Al", 1.692, 2.921, 26.527], ["Al", 6.723, 0.016, 26.527], ["Al", -3.338, 5.825, 26.527], ["Al", 6.723, 2.921, 26.527], ["Al", 1.692, 0.016, 26.527], ["Al", 1.692, 5.825, 26.527], ["Cu", 8.785, 0.673, 14.858], ["Cu", 7.549, 2.885, 14.825], ["Cu", 6.269, 5.074, 14.825], ["Cu", 5.003, 7.259, 14.895], ["Cu", 1.243, 0.714, 14.833], ["Cu", -0.009, 2.882, 14.698], ["Cu", -1.24, 5.088, 14.825], ["Cu", -2.504, 7.242, 14.7], ["Cu", 3.784, 0.696, 14.833], ["Cu", 2.52, 2.921, 14.831], ["Cu", 1.275, 5.099, 14.9], ["Cu", 0.049, 7.261, 14.86], ["Cu", 6.305, 0.693, 14.895], ["Cu", 5.019, 2.902, 14.698], ["Cu", 3.748, 5.117, 14.86], ["Cu", 2.514, 7.25, 14.517], ["Cu", 7.542, 1.435, 12.747], ["Cu", 6.296, 3.623, 12.706], ["Cu", 5.025, 5.809, 12.747], ["Cu", 3.804, 7.991, 12.648], ["Cu", -0.01, 1.43, 12.707], ["Cu", -1.265, 3.629, 12.705], ["Cu", -2.518, 5.787, 12.706], ["Cu", -3.786, 7.974, 12.722], ["Cu", 2.517, 1.445, 12.756], ["Cu", 1.26, 3.638, 12.72], ["Cu", 0.012, 5.802, 12.747], ["Cu", -1.242, 7.974, 12.709], ["Cu", 5.042, 1.432, 12.72], ["Cu", 3.767, 3.639, 12.706], ["Cu", 2.51, 5.767, 12.647], ["Cu", 1.232, 8.0, 12.647], ["Cu", 6.291, 2.175, 10.638], ["Cu", 5.035, 4.355, 10.641], ["Cu", 3.781, 6.525, 10.627], ["Cu", 7.547, 0.005, 10.627], ["Cu", -1.262, 2.176, 10.642], ["Cu", -2.516, 4.352, 10.631], ["Cu", -3.773, 6.528, 10.64], ["Cu", 0.011, 0.0, 10.619], ["Cu", 1.258, 2.176, 10.656], ["Cu", -0.003, 4.354, 10.639], ["Cu", -1.257, 6.526, 10.642], ["Cu", 2.514, -0.005, 10.657], ["Cu", 3.775, 2.173, 10.656], ["Cu", 2.513, 4.341, 10.618], ["Cu", 1.249, 6.527, 10.626], ["Cu", 5.021, 0.003, 10.619], ["Zr", -2.502, 4.372, 17.219], ["Zr", 2.529, 1.47, 17.225], ["Zr", 2.528, 7.276, 17.116], ["Al", 7.565, 1.482, 16.991], ["Al", -2.537, 7.283, 17.086], ["Al", 2.534, 4.353, 17.0], ["Al", 5.066, 2.89, 17.086], ["Al", 0.026, 0.027, 16.994], ["Al", -0.006, 5.819, 16.996], ["Al", 0.037, 2.958, 17.085], ["Al", 5.025, 0.018, 16.997], ["Al", 5.057, 5.81, 16.993], ["Zr", 4.207, 4.374, 19.465], ["Zr", -0.824, 1.468, 19.464], ["Zr", -0.822, 7.277, 19.466], ["Al", 4.228, 1.463, 19.454], ["Al", 4.219, 7.277, 19.412], ["Al", -0.805, 4.378, 19.453], ["Al", 1.686, 2.941, 19.455], ["Al", 6.717, 0.026, 19.413], ["Al", -3.354, 5.84, 19.453], ["Al", 6.717, 2.9, 19.454], ["Al", 1.676, 0.001, 19.454], ["Al", 1.686, 5.814, 19.414], ["Zr", 0.856, 4.377, 21.793], ["Zr", 5.886, 1.464, 21.793], ["Zr", -4.18, 7.278, 21.793], ["Al", 0.864, 1.469, 21.824], ["Al", 0.872, 7.277, 21.813], ["Al", 5.895, 4.373, 21.824], ["Al", -1.667, 2.93, 21.823], ["Al", 3.364, 0.025, 21.824], ["Al", 3.36, 5.841, 21.813], ["Al", 3.364, 2.911, 21.824], ["Al", 8.391, 0.001, 21.812], ["Al", -1.667, 5.816, 21.823]]}, "run_times": ["r²SCAN relaxation of a bulk crystal, in our DFT code (1 atoms): 5 s on 8 vCPUs (AMD EPYC).", "r²SCAN relaxation of a bulk crystal, in our DFT code (4 atoms): 8 s on 16 vCPUs (AMD EPYC).", "r²SCAN relaxation of the bulk crystals on their common plane lattice, in our DFT code (4 atoms): 98 s on 16 vCPUs (Intel Xeon).", "search for the stack's forms with the learned potentials PET-MAD-XS and PET-MAD, 2 runs (140 atoms): 566 to 700 s each on 16 vCPUs (AMD EPYC, Intel Xeon).", "r²SCAN relaxation of the stack, in our DFT code, 2 runs (140 atoms): 200 to 400 s each on 32 vCPUs (AMD EPYC, Intel Xeon).", "r²SCAN relaxation of the stack, in our DFT code (140 atoms): 24 s on one H100.", "r²SCAN relaxation of the stack, in our DFT code, 5 runs (137 to 139 atoms): 351 to 1,381 s each on 16 vCPUs (AMD EPYC, Intel Xeon).", "r²SCAN single point of a strained bulk crystal, in our DFT code (1 atoms): 31 s on 16 vCPUs (Intel Xeon).", "r²SCAN single point, in our DFT code (140 atoms): 2,976 s on 32 vCPUs (Intel Xeon).", "r²SCAN relaxation of one of the parted halves, in our DFT code, 2 runs (60 to 80 atoms): 62 to 161 s each on 16 vCPUs (Intel Xeon 6975P-C).", "r²SCAN single point, in our DFT code, 2 runs (60 to 80 atoms): 605 to 1,540 s each on 16 vCPUs (AMD EPYC 9755, Intel Xeon Platinum 8488C).", "PBEsol relaxation of a bulk crystal, in our DFT code (1 atoms): 5 s on 8 vCPUs (AMD EPYC).", "PBEsol relaxation of a bulk crystal, in our DFT code (4 atoms): 19 s on 16 vCPUs (AMD EPYC 9755).", "PBEsol single point, in our DFT code, 2 runs (60 to 80 atoms): 338 to 384 s each on 16 vCPUs (AMD EPYC, Intel Xeon).", "RPBE relaxation of a bulk crystal, in our DFT code (1 atoms): 5 s on 8 vCPUs (AMD EPYC).", "RPBE relaxation of a bulk crystal, in our DFT code (4 atoms): 16 s on 16 vCPUs (Intel Xeon 6975P-C).", "RPBE single point, in our DFT code, 2 runs (60 to 80 atoms): 265 to 1,370 s each on 16 vCPUs (Intel Xeon, Intel Xeon 6975P-C).", "PBEsol single point, in our DFT code (140 atoms): 47 s on one H100.", "RPBE single point, in our DFT code (140 atoms): 32 s on one H100.", "r²SCAN transmission in our DFT code (268 atoms): 1,940 s on 32 vCPUs (AMD EPYC).", "PBEsol transmission in our DFT code (268 atoms): 2,317 s on 32 vCPUs (AMD EPYC).", "LAK transmission in our DFT code (268 atoms): 4,351 s on 32 vCPUs (AMD EPYC)."]}